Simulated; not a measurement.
{"formula": "La9InSn2", "space_group": "P4/mmm", "property": "relaxed structure and formation energy", "method": {"name": "r²SCAN", "program": "dft", "known_error": "On alloys and other crystals with few anions or none in our tests, it missed measured formation enthalpies by 0.05 eV per atom and volumes by 1.5% on average. Its competing phases and elements may have used any of our builds. Put on one zero, their energies agreed within 0.13 meV per atom in nine of ten, but about one magnetic run in fifty ended in another state."}, "notes": ["A learned potential took the relaxation's first steps, and DFT finished it. No distortion of lower symmetry was looked for, except any that an order of spins or orbitals brings, so the crystal may be unstable against one.", "The values with spin–orbit coupling rest on a further run, with no atom moved and the spins started along c. All the others leave it out.", "The hull is built from a list of measured and predicted phases of these elements, in the same method. Most of those were relaxed by a learned potential and then loosely by DFT, which in a few left the potential's cell as it was.", "The states at the Fermi level are averaged over about 0.1 eV.", "A label such as La1 counts that element's sites, in the structure's order.", "The formation energy is relative to double hcp La, tetragonal In and grey Sn.", "Our list of phases has no other structure of this formula, so none was compared.", "r²SCAN puts grey tin, the reference for Sn, about 0.1 eV per atom too far below white tin, the metal (against the real difference in Mehl et al., arXiv:2010.07168). So a metal's formation energy can be about 0.1 eV too high for each Sn atom, as our fit to measured intermetallics also finds, with a wide scatter. That changes its energy above the hull only where elemental Sn is a competing phase."], "caution": "Some of these results are doubtful; see the notes after them.", "structure": {"cell": {"a": 5.066, "c": 15.148}, "sites": [["La", "1a", 0, 0, 0], ["La", "2e", 0, 0.5, 0.5], ["La", "2g", 0, 0, 0.3341], ["La", "4i", 0, 0.5, 0.1686], ["In", "1c", 0.5, 0.5, 0], ["Sn", "2h", 0.5, 0.5, 0.3335]], "relaxed_in": "r²SCAN", "before_relaxation": {"source": "a calculated one from the Alexandria database", "space_group": "P4/mmm", "cell": {"a": 5.046, "c": 15.114}, "sites": [["La", "1a", 0, 0, 0], ["La", "2e", 0, 0.5, 0.5], ["La", "2g", 0, 0, 0.3344], ["La", "4i", 0, 0.5, 0.1691], ["In", "1c", 0.5, 0.5, 0], ["Sn", "2h", 0.5, 0.5, 0.3335]]}}, "values": {"formation_energy_eV_per_atom": -0.501, "energy_above_hull_meV_per_atom": 0, "cohesive_energy_eV_per_atom": 4.19, "band_gap_eV": 0.0, "states_at_fermi_level_per_eV_per_atom": 1.15, "unenhanced_sommerfeld_coefficient_mJ_per_K2_per_mol_of_atoms": 2.72, "density_g_per_cm3": 6.84, "volume_Å3_per_atom": 32.4, "magnetic_order": "ferromagnetic", "kind_of_order_is_decided_in_this_method": false, "net_moment_μB_per_formula_unit": 2.17, "formation_energy_with_spin_orbit_eV_per_atom": -0.5, "band_gap_with_spin_orbit_eV": 0.0, "dimensions_of_bonding": 3, "is_polar": false, "nearest_neighbours_Å": {"La–La": 3.56, "La–Sn": 3.56, "La–In": 3.58}, "neighbours": {"La1": "4 In at 3.58 Å and 8 La at 3.60 Å [cuboctahedron]", "La2": "8 La (4 at 3.57 and 4 at 3.58 Å) and 4 Sn at 3.57 Å [cuboctahedron]", "La3": "8 La (4 at 3.56 and 4 at 3.57 Å) and 4 Sn at 3.58 Å [cuboctahedron]", "La4": "2 Sn at 3.56 Å, 8 La (2 at 3.56, 4 at 3.58 and 2 at 3.60 Å) and 2 In at 3.60 Å", "In": "12 La (4 at 3.58 and 8 at 3.60 Å) [cuboctahedron]", "Sn": "12 La (4 at 3.56, 4 at 3.57 and 4 at 3.58 Å) [cuboctahedron]"}, "lowest_mixture_of_other_formulas": [{"formula": "La12InSn3", "space_group": "P4/mmm", "share_of_atoms": 0.667, "formation_energy_eV_per_atom": -0.515, "structure_is_from": "Alexandria"}, {"formula": "La6InSn", "space_group": "P4/mmm", "share_of_atoms": 0.333, "formation_energy_eV_per_atom": -0.473, "structure_is_from": "Alexandria"}], "energy_above_that_mixture_meV_per_atom": 0}, "notes_on_the_results": {"notes": ["The relaxed crystal is itself among the listed phases, one from Alexandria.", "The magnetic order is undecided, since the lowest states are too close to rank with confidence. DFT often gives a metal weak moments that the real one lacks, so this one's may not be real.", "Its states at the Fermi level have no value with spin–orbit coupling, since the ground state and the further runs with it and without it don't all have the same net moment, which may or may not be the coupling's doing."]}, "run_times": {"relaxation_and_ground_state": ["The learned potential PET-MAD, first guess at the structure, which DFT may not use (12 atoms): 16 s on 4 vCPUs (AMD EPYC).", "r²SCAN single point, 26 runs (12 atoms): from 16 s (100 k-points, light settings) to 2.1 min (100 k-points, spin-polarised, light settings) on 4 vCPUs (AMD EPYC), summing to 33 min.", "r²SCAN single point, 50 runs (spin-polarised): from 17 s (12 atoms, 100 k-points, light settings) to 65 s (24 atoms, 75 k-points, light settings) on 16 vCPUs (AMD EPYC), summing to 31 min.", "r²SCAN relaxation, 2 runs (12 atoms, 128 k-points, spin-polarised, 4 steps): 42 to 51 s each on 16 vCPUs (AMD EPYC).", "r²SCAN single point with band energies (12 atoms, 256 k-points, bands at 78 k-points, spin-polarised): 39 s on 16 vCPUs (AMD EPYC).", "r²SCAN single point with density of states, 2 runs (12 atoms, 50 k-points, 400-point k-mesh for the density of states, spin-polarised): 27 to 31 s each on 16 vCPUs (AMD EPYC).", "r²SCAN+SOC single point with density of states (12 atoms, 50 k-points, 400-point k-mesh for the density of states): 2.3 min on 16 vCPUs (AMD EPYC).", "Together these used 12 vCPU-hours."]}}